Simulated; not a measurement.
{"property": "core-level binding energies and their shifts (XPS)", "surface": "bare TiN(100)", "species": "CH3 (methyl radical), adsorbed whole. Its C is bonded to 1 Ti of the surface.", "structure_from": "r²SCAN+rVV10 in our DFT code relaxed it, after a search with a learned potential. It's the lowest structure found in which the adsorbate stays whole, and its reactions, which may lead lower, weren't searched for. In that functional it lies at -1.87 eV from the clean slab and the free adsorbate.", "series": ["Core levels after adsorption of the radicals CH3, NH2, OH and F on bare TiN(100), changing the element", "Core levels after adsorption of CH3 on the metals, nitrides and oxides that meet in selective deposition, changing the surface"], "slab": "The slab was cut from the bulk crystal, with 4 atomic layers. The lowest 2 are held at the bulk's places. Here its cell has 52 Ti, 52 N, C and 3 H in all, on 1.16 nm², which makes 0.86 of the added species per nm².", "definition": "A binding energy is the energy that takes one electron out of that atom's core shell, with the other electrons relaxed and the nuclei held, as in the main line of an X-ray photoelectron spectrum (XPS). It counts from the Fermi level. For a shift from a gas, the clean face's work function is added. A shift is this line less the other, so that a positive one is a higher binding energy. Its initial-state part is the change in the depth of the shell's Kohn–Sham level without a hole, and its final-state part is the rest, which is negative where the hole is better screened. Satellites, multiplets and vibrations are left out.", "method": "Plane-wave PAW DFT in VASP 6.6.1, in r²SCAN, RPBE and PBEsol, all on that one structure, with a cutoff of 450 eV, real-space projectors, Gaussian smearing of 0.15 eV, a Γ-centred 3×3 mesh, and the Coulomb kernel cut off across the vacuum. The PAW files are Ti_sv, N_GW, C and H. Each energy is the difference of two self-consistent total energies, with and without the hole (ΔSCF). The hole is spherical and has no spin, and the rest of the core is frozen. The runs have no spin. The electron goes to the Fermi level. Our own classical correction, for a charge and its mirror image with the calculated dipole, takes out the repulsion of the hole's periodic images. Charges are Bader's, from critic2, and count the hole's own. They're only a rough guide to a shift, since a hole makes its atom's basin swell, and the border between two atoms of one element moves easily. So a species' gain of Bader electrons overstates what the hole draws from the slab, most of all where its atom is bonded to the surface. A bond here is a distance within about 0.4 Å of the sum of two covalent radii.", "scale": "The calculation gives only differences, so each functional is made to match one measured line of each element, which no shift depends on: C 1s at 290.84 eV in CH4 gas (as given by Wang and Chong, 2025); Ti 2p3/2 at 453.8 eV from the Fermi level in titanium (as given by the X-Ray Data Booklet); N 1s at 405.52 eV in NH3 gas (as given by Jana and Herbert, 2023).", "known_errors": "Our lab check was on faces of metals, clean and with atoms or small molecules. r²SCAN missed 19 measured shifts of the substrate's own top atoms by 0.07 eV on average, or 20% of their mean size (RPBE by 0.06 eV and PBEsol by 0.06 eV), and by 0.1 at most, and had the right sign in 15 of the 15 of 0.2 eV or more. It missed 34 binding energies by 0.20 eV on average, or 0.05% (RPBE by 0.26 eV and PBEsol by 0.27 eV), and by 0.7 at most. In a change of those from one species or surface to another it missed by 0.29 eV, or 23% of the changes' mean size. That met our own marks. It had no case like this one, with such a species on this sort of substrate, so these values' errors may be larger. The scale of Ti is set in a metallic crystal, and carries over to other materials less well. On such scales r²SCAN's binding energies of gases were off from measurements by -0.1 to +0.1 eV for Sn, -1.2 to -0.3 eV for Ti, -1.1 to -0.3 eV for Cr, +0.3 to +0.4 eV for Fe and +0.2 to +0.9 eV for Co (at most 0.3%), and no other element was tested. A distance between such a line and another element's has that error too, and shifts between like compounds should be surer. On the molecules by which we chose the PAW files, r²SCAN's shifts differed on average from those of all-electron PySCF, whose whole core relaxes, by 0.05 eV for C (1%; 10 molecules; 0.03 eV in the final-state part alone), 0.09 eV for Ti (3%; 3 molecules; 0.10 eV in the final-state part alone) and 0.04 eV for N (1%; 8 molecules; 0.02 eV in the final-state part alone). In tests on Al, Cu or Ru, a line moved by 0.02 eV on average and 0.07 at most with the holes twice as far apart, at the same coverage (6 holes, in PBEsol); by 0.01 eV on average and 0.02 at most with a finer k-mesh (6 holes, in PBEsol); by 0.04 eV on average and 0.14 at most with a cutoff of 600 eV and exact projectors (6 holes, in r²SCAN). At the top of a tall species the holes' distance moved one by 0.11 eV. No thicker slab of a metal was tested. No shift of a surface species from a free molecule was checked against measurements, and such a one also has the error of the face's vacuum level. The lines are for this coverage, and include the field of the species in the other cells. In three PBEsol tests outside metals, a quarter of the coverage moved a line by 0.14 to 0.37 eV, or 14 to 27% of the species' change to the vacuum level. A line also depends on its structure: bonds 0.02 Å shorter moved one molecule's Hf 4f by 0.22 eV.", "substrate": {"about": "Its own lines are of a hole in a supercell of 128 atoms of the bulk crystal, at the slab's calculated lattice. The scales' crystals have lattices of their own, so even a pure metal's line can differ a little from the one that sets its scale.", "binding_energy_eV": {"Ti 2p3/2": {"r²SCAN": 454.73, "RPBE": 454.75, "PBEsol": 454.76}, "N 1s": {"r²SCAN": 397.22, "RPBE": 397.22, "PBEsol": 397.43}}, "clean_face's_work_function_eV": {"r²SCAN": 2.71, "RPBE": 2.63, "PBEsol": 2.91}, "work_function_with_the_species_in_r²SCAN_eV": 3.17}, "lines": [{"line": "C 1s", "atom": "C1", "which_is": "C in CH3, bonded to 3 H, and to Ti of the surface", "atoms_like_it_with_itself": 1, "bond_lengths_ang": {"H": [1.1, 1.1, 1.1], "surface Ti": [2.16]}, "height_over_the_clean_face's_outermost_heavy_atom_ang": 2.3, "doubt": "With a hole in every cell the work function is under 2 eV, so the species probably draws too many electrons. In one such test, putting the holes twice as far apart cut those by 30%, and the line by 0.11 eV.", "binding_energy_eV": {"r²SCAN": 283.18, "RPBE": 283.17, "PBEsol": 283.13}, "shifts": [{"from": "free CH4's C bonded to 4 H", "eV": {"r²SCAN": -4.96, "RPBE": -5.05, "PBEsol": -4.8}, "initial-state_part_in_r²SCAN_eV": -1.59, "final-state_part_in_r²SCAN_eV": -3.37}], "in_r²SCAN": {"bader_charge_without_and_with_the_hole_e": [-0.39, -1.19], "species'_gain_of_bader_electrons_with_the_hole": 0.42, "correction_for_the_hole's_images_already_included_eV": -0.07}}, {"line": "Ti 2p3/2", "atom": "Ti2", "which_is": "surface Ti bonded to 5 N, and to C of the species", "atoms_like_it_with_itself": 1, "bond_lengths_ang": {"N": [2.12, 2.13, 2.13, 2.13, 2.27], "species C": [2.16]}, "height_over_the_clean_face's_outermost_heavy_atom_ang": 0.1, "binding_energy_eV": {"r²SCAN": 455.14, "RPBE": 455.06, "PBEsol": 455.03}, "shifts": [{"from": "the substrate's own line", "eV": {"r²SCAN": 0.42, "RPBE": 0.3, "PBEsol": 0.27}, "initial-state_part_in_r²SCAN_eV": 0.38, "final-state_part_in_r²SCAN_eV": 0.04}], "in_r²SCAN": {"bader_charge_without_and_with_the_hole_e": [1.93, 1.55], "correction_for_the_hole's_images_already_included_eV": 0.0}}], "agreement_of_the_functionals": {"shifts_whose_sign_they_agree_on": 2, "shifts_whose_sign_they_disagree_on": 0, "their_mean_span": "0.20 eV, or 7% of the shifts' mean size"}, "clean_face's_top_atoms'_binding_energies_in_r²SCAN_eV": ["Ti bonded to 5 N, 0.2 Å deep: 454.80", "Ti bonded to 6 N, 2.2 Å deep: 454.55"], "structure": {"about": "In Å, with z along the outward normal. The atoms with lines are numbered, and the rest of the species and the slab's nearest atoms follow.", "cell_ang": [[10.77, 0.0, 0.0], [0.0, 10.77, 0.0], [0.0, 0.0, 20.0]], "atoms": ["C1 0.00 0.00 0.00", "Ti2 0.03 -0.04 -2.16", "H 0.02 -1.01 0.42", "H -0.90 0.50 0.37", "H 0.87 0.54 0.40", "N -0.38 2.04 -2.32", "N 0.45 -2.12 -2.32", "N 2.11 0.37 -2.32", "N -2.05 -0.46 -2.32", "N 0.03 -0.04 -4.43", "Ti -2.45 1.61 -2.44", "Ti -1.62 -2.52 -2.44", "Ti 1.69 2.44 -2.44", "Ti 2.52 -1.70 -2.44", "Ti -2.00 -0.45 -4.45", "Ti -0.37 2.00 -4.45", "Ti 0.44 -2.08 -4.45", "Ti 2.07 0.37 -4.45"]}, "run_times": ["the ground state of a slab in VASP, in PBEsol and then RPBE and then r²SCAN (108 atoms): 1,974 s on 16 vCPUs (Intel Xeon).", "a core hole of a slab in VASP, in PBEsol and then RPBE and then r²SCAN, 2 runs (108 atoms): 3,661 to 3,731 s each on 16 vCPUs (AMD EPYC, Intel Xeon)."]}